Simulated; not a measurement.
{"formula": "Mo3Si", "space_group": "Pm-3n", "property": "the elastic constants, and the bulk, shear and Young's moduli, in a hybrid", "method": {"name": "small strains in a hybrid, starting from the crystal as relaxed in B3LYP", "program": "dft", "run_in": "B3LYP", "as_run": ["The DFT code strained the relaxed crystal in B3LYP. Its stresses are corrected for a coarse k-mesh by runs of r²SCAN. r²SCAN has next to no gap there, so that correction is rough. With unscreened exchange a metal's shear constants may be further off."], "in_general": "The crystal is strained slightly along each independent direction, in the hybrid that relaxed it and its own magnetic order. Each cell's atoms are relaxed on a coarse k-mesh, and r²SCAN's change of stress on a fine one corrects for that, except in a magnetic or correlated insulator, or where a strain nearly closes r²SCAN's gap. The moduli are Hill's means at 0 K. The DFT code relaxes the crystal and each strained cell's atoms, and gives the stresses. Our own scripts combine them and fit the constants.", "caveats": ["Those differ slightly, which adds to the error of any difference between the runs, and can by itself fail a check."]}, "caution": "Some of these results are doubtful; see the notes after them.", "structure": {"cell": {"a": 4.913}, "sites": [["Mo", "6c", 0.25, 0, 0.5], ["Si", "2a", 0, 0, 0]], "relaxed_in": "B3LYP", "starting_structure": "a measured one from the Crystallography Open Database"}, "values": {"bulk_modulus_in_GPa": 252, "shear_modulus_in_GPa": 126, "Young's_modulus_in_GPa": 324}, "notes_on_the_results": {"notes": ["The DFT code strained the relaxed crystal in B3LYP. Its stresses are corrected for a coarse k-mesh by runs of r²SCAN. r²SCAN has next to no gap there, so that correction is rough. With unscreened exchange a metal's shear constants may be further off.", "Elastic constants in GPa (atoms relaxed under strains of about 2%): C₁₁ = 466, C₁₂ = 146, C₄₄ = 108.", "A polycrystal, by Hill's mean: bulk modulus 252 GPa, shear modulus 126 GPa, Young's modulus 324 GPa, Poisson's ratio 0.29.", "With 128 k-points on the coarse mesh in place of 125, the bulk and shear moduli are 256 and 128 GPa, and single strains' stiffnesses move by up to 2%.", "Held at the hybrid's lattice and not its own, and with its atoms relaxed, r²SCAN gives a bulk modulus of 247 GPa and a shear modulus of 133 GPa."], "on_the_method": {"caveats": ["With 128 k-points on the coarse mesh in place of 125, the bulk and shear moduli are 256 and 128 GPa, and single strains' stiffnesses move by up to 2%."]}}, "run_times": {"this_calculation": ["r²SCAN relaxation in a fixed cell for the elastic constants, 3 runs (8 atoms, 14×14×14 k-mesh): from 10 s (1 step) to 42 s (4 steps) on 16 vCPUs, summing to 93 s.", "B3LYP relaxation in a fixed cell for the elastic constants, 2 runs (8 atoms, 5×5×5 k-mesh): 46 s (3 steps) and 65 s (4 steps) on 16 vCPUs (AMD EPYC).", "r²SCAN single point for the elastic constants, 4 runs (8 atoms): from 6 s (5×5×5 k-mesh) to 6 s (128 k-points) on 4 vCPUs (Intel Xeon), summing to 24 s.", "r²SCAN single point for the elastic constants, 2 runs (8 atoms, 14×14×14 k-mesh): 10 to 12 s each on 16 vCPUs (AMD EPYC).", "B3LYP single point for the elastic constants, 2 runs (8 atoms, 128 k-points): 23 to 38 s each on 16 vCPUs.", "Together these used 78 vCPU-minutes."]}}